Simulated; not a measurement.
{"formula": "Rb2NaBr3", "space_group": "C2/c", "property": "relaxed structure and formation energy", "method": {"name": "r²SCAN+rVV10", "program": "dft"}, "notes": ["A learned potential took the relaxation's first steps, and DFT finished it. No distortion of lower symmetry was looked for, except any that an order of spins or orbitals brings, so the crystal may be unstable against one.", "The hull is built from a list of measured and predicted phases of these elements, in the same method. Most of those were relaxed by a learned potential and then loosely by DFT, which in a few left the potential's cell as it was.", "A label such as Br1 counts that element's sites, in the structure's order.", "The formation energy is relative to bcc Rb, bcc Na and solid Br₂.", "Our list of phases has no other structure of this formula, so none was compared.", "The gap of a halide in r²SCAN+rVV10 is typically 25 to 35% too narrow, by our tests."], "structure": {"cell": {"a": 14.74, "b": 6.669, "c": 9.065, "beta": 107.91}, "sites": [["Rb", "8f", 0.1725, 0.0002, 0.0863], ["Na", "4e", 0, 0.5216, 0.25], ["Br", "4e", 0, 0.9824, 0.25], ["Br", "8f", 0.1435, 0.4998, 0.5717]], "relaxed_in": "r²SCAN+rVV10", "before_relaxation": {"source": "a calculated one from the Alexandria database", "space_group": "C2/c", "cell": {"a": 14.998, "b": 6.904, "c": 9.3, "beta": 108.06}, "sites": [["Rb", "8f", 0.1714, 0.0002, 0.0857], ["Na", "4e", 0, 0.5344, 0.25], ["Br", "4e", 0, 0.9683, 0.25], ["Br", "8f", 0.1447, 0.4997, 0.5723]]}}, "values": {"formation_energy_eV_per_atom": -1.884, "energy_above_hull_meV_per_atom": 39, "cohesive_energy_eV_per_atom": 3.09, "band_gap_eV": 4.64, "gap_is_direct": true, "least_direct_gap_eV": 4.64, "density_g_per_cm3": 3.4, "volume_Å3_per_atom": 35.33, "magnetic_order": "none", "dimensions_of_bonding": 3, "is_polar": false, "nearest_neighbours_Å": {"Na–Br": 3.03, "Rb–Br": 3.32}, "neighbours": {"Rb": "6 Br (2 at 3.32, 2 at 3.36 and 2 at 3.43 Å) [RbBr₆ octahedron, angles 83 to 96°]", "Na": "6 Br (4 at 3.03, 1 at 3.07 and 1 at 3.60 Å) [NaBr₆ octahedron, uneven bonds, angles 83 to 97°]", "Br1": "2 Na at 3.07 and 3.60 Å and 4 Rb at 3.32 Å", "Br2": "2 Na at 3.03 Å (97° apart) and 4 Rb (2 at 3.36 and 2 at 3.43 Å)"}, "lowest_mixture_of_other_formulas": [{"formula": "RbBr", "space_group": "Pm-3m", "share_of_atoms": 0.667, "formation_energy_eV_per_atom": -1.985, "structure_is_from": "the Materials Project"}, {"formula": "NaBr", "space_group": "Fm-3m", "share_of_atoms": 0.333, "formation_energy_eV_per_atom": -1.8, "structure_is_from": "the Materials Project"}], "energy_above_that_mixture_meV_per_atom": 39}, "notes_on_the_results": {"notes": ["Through its 6 Br, Na shares edges with 2 Na, and corners with 2 Na (Na–Br–Na 180°). That count leaves out Rb.", "The RbBr in the mixture lies 3 meV per atom below its usual form, which is in space group Fm-3m (COD 9009737).", "No moments survive from a start with parallel spins.", "The band gap is direct, at Γ."], "on_the_method": {"known_error": "On compounds with a large volume per atom in our tests, it missed measured formation enthalpies by 0.06 eV per atom and volumes by 1.7% on average. Its competing phases and elements may have used any of our builds. Put on one zero, their energies agreed within 0.13 meV per atom in nine of ten, but about one magnetic run in fifty ended in another state."}}, "run_times": {"relaxation_and_ground_state": ["The learned potential PET-MAD, first guess at the structure, which DFT may not use (12 atoms): 8 s on 4 vCPUs (AMD EPYC).", "r²SCAN+rVV10 single point (12 atoms, 30 k-points, spin-polarised): 20 s on 4 vCPUs (Intel Xeon).", "r²SCAN+rVV10 relaxation, 2 runs (12 atoms): 12 s (30 k-points, 6 steps) and 12 s (108 k-points, 2 steps) on 16 vCPUs (Intel Xeon).", "r²SCAN+rVV10 single point with band energies (12 atoms, 30 k-points, bands at 74 k-points): 17 s on 16 vCPUs (Intel Xeon).", "r²SCAN+rVV10 single point with band energies (12 atoms, 30 k-points, bands at 5 k-points): 17 s on 4 vCPUs (Intel Xeon).", "Together these used 14 vCPU-minutes."]}}